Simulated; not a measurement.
{"kind": "a ferroelectric domain wall in a random alloy", "material": "Al₀.₇₅₀Mg₀.₁₂₅Zr₀.₁₂₅N", "phase": "wurtzite (P6₃mc), whose non-polar parent has flat hexagonal layers. That phase is assumed, and needn't be the stable one, nor switch in practice", "condition": "on its own relaxed lattice", "wall": "180° wall on (11-20), the armchair inversion boundary", "method": "Plane-wave PAW DFT at 0 K, with no applied field and no zero-point energy, in the DFT code, whose builds are named with the runs below. The main method is r²SCAN+rVV10, on whose forces the structures were relaxed. The periodic cell has 240 sites and two walls, and is 24 Å long. It holds one random arrangement (number 1), with the guests spread evenly over the planes, and its lattice is the single domain's, relaxed in the host's shape. The wall's energy is the mean of four walls, from two cells in which the domains have changed places, so that the alloy's local preference for either domain cancels. One wall was then put at four places, 1.6 Å apart, which climbing elastic bands join, with the wall held flat, so that all the rows of atoms in one plane reverse together. A wall that moves row by row meets lower barriers. The learned potential PET-MAD proposed starts and steps. It relaxed 6 shaken copies of each single domain, 11 of each place of the wall and several starting paths for each band, and DFT tried the lowest. A copy of a single domain in which a row had reversed wasn't counted, though in a rich alloy one can be lower. The values in r²SCAN, PBEsol, LDA and HSE06 are single points on the main method's structures, stretched as each one's lattice of the pure host is, which tend to agree better than separate relaxations would. In a rich alloy the pure host's stretch leaves the other methods under stress. The DFT code's energies are on a shifted 2×2×1 k-mesh, at a cutoff of 540 eV (510 in HSE06). Its search for lower electronic states was on for each of those points, which were closed shells, without spin.", "numerical_checks": "One arrangement in a small cell is only a sample. Along one series of AlScN the wall's energy strayed from a smooth trend by up to about 20%. Barriers hold only for the cell that is named, since in AlN eight lone defects' effects on one changed by 100% of their mean size, on average, in a cell of twice the area.", "series": ["The 180° wall on (11-20), the armchair inversion boundary, in AlN alloyed with Mg and Zr in the ratio 1:1, in arrangement 1, changing the share of its Al that is replaced", "The 180° wall on (11-20), the armchair inversion boundary, in AlN with about 25% of its Al replaced, in arrangement 1, changing the guests"], "lab_check": "No measured barrier or binding energy was found, nor any directly measured wall energy, so those are unchecked. The main method met five of six marks on walls' structure and gap, which were set beforehand. At GaN's (10-10) wall one domain's Ga layers lie 7.5 pm along c from the other's N layers, against a measured 8 ± 1 (7% less), and the wall expands by 4.7 pm, against 0 ± 4, which is the miss (1.7% of the planes' spacing; Labat et al., doi:10.1021/acsnano.5b03857). That plane is lower than (11-20), as is seen. The gap there is unchanged within 0.4%, where luminescence suggests a fall of 0.55% (arXiv:1607.04036). That met its mark only barely, so small changes of a gap shouldn't be trusted. In GaN with 31% Sc, the steps between facing columns are 2% larger for the metals, and 15% smaller for N, than those imaged in a film that its authors modelled at that share (arXiv:2312.08645).", "wall_energy_mJ_per_m2": {"r²SCAN+rVV10": 261, "r²SCAN": 251, "PBEsol": 248, "LDA": 260, "HSE06": 247}, "mean_barrier_of_the_three_steps_in_both_directions_mJ_per_m2": {"r²SCAN+rVV10": 187, "r²SCAN": 187, "PBEsol": 169, "LDA": 179, "HSE06": 183}, "agreement": "The methods agree on the sign of the wall's energy, and span 5% of the largest value. The methods agree on the sign of the mean barrier to one step of the wall, and span 10% of the largest value.", "frame": "The wall lies in the xy plane, with the domain A above it and B below, and a step moves it upwards, so that B grows. From the non-polar parent, A's cations are shifted against its anions towards +x, and B's towards −x, and at a 90° wall both towards +z as well. A row is a line of atoms along x.", "steps": [{"band": 1, "cations_in_the_rows_that_reverse": {"Al": 6, "Mg": 1, "Zr": 1}, "barrier_upwards_and_downwards_eV": {"r²SCAN+rVV10": [1.215, 1.408], "r²SCAN": [1.223, 1.406], "PBEsol": [1.093, 1.246], "LDA": [1.137, 1.318], "HSE06": [1.184, 1.371]}}, {"band": 2, "cations_in_the_rows_that_reverse": {"Al": 6, "Mg": 1, "Zr": 1}, "barrier_upwards_and_downwards_eV": {"r²SCAN+rVV10": [1.577, 1.259], "r²SCAN": [1.576, 1.27], "PBEsol": [1.445, 1.185], "LDA": [1.498, 1.204], "HSE06": [1.542, 1.242]}}, {"band": 3, "cations_in_the_rows_that_reverse": {"Al": 6, "Mg": 1, "Zr": 1}, "barrier_upwards_and_downwards_eV": {"r²SCAN+rVV10": [0.976, 1.384], "r²SCAN": [0.977, 1.385], "PBEsol": [0.886, 1.257], "LDA": [0.926, 1.305], "HSE06": [0.948, 1.351]}}], "in_r²SCAN+rVV10": {"lattice_Å": {"a": 3.209, "c": 5.019}, "shift_between_the_domains_as_a_share_of_the_pure_host's": 0.953, "wall's_area_in_the_cell_Å2": 111.6, "pure_host's_wall_energy_mJ_per_m2": 299, "bonds_and_charges": {"about": "An ion's neighbours are the counter-ions within 1.27 times the mean of its three shortest bonds.", "in_a_single_domain": {"Al": {"ions_by_number_of_neighbours": {"4": 90}, "shortest_mean_longest_bond_Å": [1.806, 1.906, 2.029], "least_and_most_Bader_charge": [2.48, 2.5]}, "N": {"least_and_most_Bader_charge": [-2.5, -1.97]}, "Mg": {"ions_by_number_of_neighbours": {"4": 15}, "shortest_mean_longest_bond_Å": [1.98, 2.053, 2.144], "least_and_most_Bader_charge": [1.69, 1.7]}, "Zr": {"ions_by_number_of_neighbours": {"4": 15}, "shortest_mean_longest_bond_Å": [1.944, 2.056, 2.196], "least_and_most_Bader_charge": [2.26, 2.31]}}, "within_2.9_Å_of_the_walls": {"Al": {"ions_by_number_of_neighbours": {"4": 48}, "shortest_mean_longest_bond_Å": [1.798, 1.902, 2.072], "least_and_most_Bader_charge": [2.49, 2.51]}, "N": {"least_and_most_Bader_charge": [-2.51, -1.95]}, "Mg": {"ions_by_number_of_neighbours": {"4": 8}, "shortest_mean_longest_bond_Å": [1.967, 2.038, 2.124], "least_and_most_Bader_charge": [1.69, 1.7]}, "Zr": {"ions_by_number_of_neighbours": {"4": 8}, "shortest_mean_longest_bond_Å": [1.945, 2.055, 2.183], "least_and_most_Bader_charge": [2.28, 2.32]}}}}, "gap_on_the_k-mesh,_which_misses_Γ,_in_a_single_domain_and_with_the_walls_eV": {"r²SCAN+rVV10": [2.85, 2.92], "HSE06": [3.64, 3.73]}, "structure_in_r²SCAN+rVV10": {"about": "The atoms within 2.9 Å of the plane where the domains were joined, in Å.", "cell": [[10.039, 0.0, 0.0], [0.0, 11.116, 0.0], [-0.038, 2.747, 24.134]], "atoms": ["Al -0.232 4.541 -2.425", "Al 2.197 6.346 -2.424", "N 0.299 6.385 -2.407", "N 2.690 4.524 -2.425", "Al -0.248 10.163 -2.470", "Al 2.188 0.895 -2.408", "N 0.302 0.852 -2.458", "N 2.741 10.192 -2.299", "Mg 4.736 4.513 -2.388", "Al 7.303 6.333 -2.354", "N 5.427 6.456 -2.255", "N 7.881 4.548 -2.460", "Zr 4.787 10.196 -2.382", "Al 7.342 0.977 -2.469", "N 5.454 0.954 -2.556", "N 7.830 10.249 -2.492", "Al -0.188 1.796 -0.845", "Al 2.199 3.597 -0.869", "N 0.282 3.648 -0.819", "N 2.657 1.802 -0.847", "Al -0.150 7.260 -0.827", "Al 2.128 9.161 -0.848", "N 0.122 9.171 -0.850", "N 2.691 7.347 -0.854", "Mg 4.740 1.806 -0.870", "Al 7.384 3.585 -0.879", "N 5.478 3.626 -0.770", "N 7.953 1.853 -0.967", "Al 4.635 7.365 -0.838", "Zr 7.549 9.146 -0.753", "N 5.368 9.064 -0.747", "N 7.965 7.109 -0.796", "Al 0.394 10.120 0.884", "Al 2.751 0.777 0.748", "N 0.026 0.853 0.810", "N 2.306 10.043 0.783", "Al 0.438 4.536 0.843", "Al 2.793 6.427 0.833", "N -0.035 6.354 0.869", "N 2.403 4.562 0.823", "Al 5.395 10.055 0.880", "Mg 7.974 0.902 0.833", "N 4.685 0.624 0.779", "N 7.256 10.182 0.882", "Zr 5.423 4.658 0.877", "Al 8.098 6.295 0.856", "N 4.708 6.575 0.820", "N 7.544 4.506 0.871", "Al 0.483 7.374 2.393", "Al 2.886 9.223 2.405", "N -0.133 9.077 2.296", "N 2.369 7.335 2.430", "Al 0.458 1.747 2.415", "Al 2.821 3.613 2.421", "N -0.100 3.623 2.428", "N 2.409 1.777 2.379", "Al 5.372 7.389 2.346", "Mg 7.927 9.207 2.462", "N 4.851 9.177 2.452", "N 7.258 7.199 2.279", "Zr 5.300 1.675 2.404", "Al 8.043 3.551 2.449", "N 4.722 3.645 2.548", "N 7.340 1.840 2.533"]}, "run_times": ["r²SCAN+rVV10 relaxation of the unit cell, with starts or steps proposed by the learned potential PET-MAD, and its Berry phases (4 atoms): 26 s on 8 vCPUs (AMD EPYC).", "r²SCAN+rVV10 relaxations and elastic bands of a clean wall in the DFT code, with starts or steps proposed by the learned potential PET-MAD (60 atoms): 322 s on 8 vCPUs (AMD EPYC).", "r²SCAN+rVV10 single points, with a search for lower electronic states (60 atoms): 61 s on 8 vCPUs (AMD EPYC).", "r²SCAN+rVV10 relaxations of the alloy's two single domains, in the DFT code, with starts or steps proposed by the learned potential PET-MAD (240 atoms): 807 s on 16 vCPUs (Intel Xeon).", "r²SCAN+rVV10 relaxations of the alloy with the wall at one place, in the DFT code, with starts or steps proposed by the learned potential PET-MAD, 5 runs (240 atoms): 291 to 492 s each on 16 vCPUs (AMD EPYC 9755, Intel Xeon, Intel Xeon 6975P-C).", "r²SCAN+rVV10 elastic bands of one step of the wall, in the DFT code, with starts or steps proposed by the learned potential PET-MAD, 3 runs (240 atoms): 2,113 to 3,544 s each on 16 vCPUs (Intel Xeon).", "r²SCAN+rVV10 single points, with a search for lower electronic states (240 atoms): 2,537 s on 16 vCPUs (Intel Xeon).", "r²SCAN relaxation of the unit cell, with starts or steps proposed by the learned potential PET-MAD, and its Berry phases (4 atoms): 22 s on 8 vCPUs (AMD EPYC).", "r²SCAN single points, with a search for lower electronic states (240 atoms): 1,568 s on 16 vCPUs (Intel Xeon).", "PBEsol relaxation of the unit cell, with starts or steps proposed by the learned potential PET-MAD, and its Berry phases (4 atoms): 20 s on 8 vCPUs (AMD EPYC).", "PBEsol single points, with a search for lower electronic states (240 atoms): 1,307 s on 16 vCPUs (Intel Xeon).", "LDA relaxation of the unit cell, with starts or steps proposed by the learned potential PET-MAD, and its Berry phases (4 atoms): 17 s on 8 vCPUs (AMD EPYC).", "LDA single points, with a search for lower electronic states (240 atoms): 523 s on 16 vCPUs (Intel Xeon).", "HSE06 relaxation of the unit cell, with starts or steps proposed by the learned potential PET-MAD (4 atoms): 19 s on 8 vCPUs (AMD EPYC).", "HSE06 single points, with a search for lower electronic states (240 atoms): 7,251 s on 16 vCPUs (AMD EPYC)."]}